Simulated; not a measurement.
{"formula": "AgScTe2", "space_group": "P2/m", "property": "band gap under pressure", "method": {"name": "r²SCAN+rVV10, from cells of slightly less and more volume with the shape and atoms relaxed, at 0 K", "program": "dft", "known_error": "In our tests of r²SCAN on nine mostly stiff crystals without moments, the gap's dE/d ln V was on average 1.0 eV from the measured one and its dE/dP 7 meV per GPa, though a soft crystal's error per GPa can be many times that."}, "notes": ["The slopes leave out spin–orbit coupling, which can change them.", "The remaining notes are on the crystal's structure and ground state.", "r²SCAN+rVV10 puts Cu's and Ag's filled d levels too high, so such a compound's gap is typically 0.6 to 1.1 eV too narrow, and can close.", "With spin–orbit coupling a gap in r²SCAN+rVV10 is usually too narrow, so it needn't be nearer the real one than the gap without."], "caution": "The crystal's structure or ground state is in some doubt; see the notes after the results.", "values": {"gap_slope_with_pressure_meV_per_GPa": -67.1, "gap_slope_with_log_volume_eV": 3.05, "least_direct_gap_slope_with_log_volume_eV": 1.95, "hydrostatic_bulk_modulus_GPa": 45.5}, "structure": {"cell": {"a": 7.315, "b": 4.242, "c": 7.366, "beta": 90.44}, "sites": [["Ag", "2m", 0.3239, 0, 0.5886], ["Sc", "1a", 0, 0, 0], ["Sc", "1e", 0.5, 0.5, 0], ["Te", "2m", 0.33, 0, 0.2175], ["Te", "2n", 0.1565, 0.5, 0.7736]], "relaxed_in": "r²SCAN+rVV10", "starting_structure": "a calculated one from the Alexandria database"}, "ground_state": {"method": "r²SCAN+rVV10", "program": "dft", "energy_above_hull_meV_per_atom": 43, "band_gap_eV": 0.55, "band_gap_with_spin_orbit_eV": 0.29, "magnetic_order": "none"}, "notes_on_the_results": {"notes": ["With 2% less and more volume (steps of 0.02 in ln V), and the shape and atoms relaxed, the pressure changes by +0.95 and −0.87 GPa, which is a bulk modulus of 45.5 GPa. Each 1% of volume changes a by 0.31%, b by 0.30% and c by 0.38%, and the angles too.", "The r²SCAN+rVV10 gap changes by −63 meV when squeezed and by +59 meV when stretched, so dE/d ln V is 3.05 eV and dE/dP is −67.1 meV per GPa.", "The least direct gap changes by −41 meV when squeezed and by +37 meV when stretched, so its dE/d ln V is 1.95 eV and its dE/dP is −42.8 meV per GPa.", "The remaining notes are on the crystal's structure and ground state.", "Another structure of this formula, one built by analogy with a form of AgScSe₂, in space group P-3m1, lies 39 meV per atom below the crystal."]}, "run_times": {"this_property": ["r²SCAN+rVV10 relaxation in a fixed cell, 7 runs (8 atoms, 168 k-points): from 11 s (2 steps) to 21 s (4 steps) on 16 vCPUs (Intel Xeon), summing to 2.0 min.", "r²SCAN+rVV10 single point with band energies, 3 runs (8 atoms, 90 k-points, bands at 45 k-points): 14 s each on 4 vCPUs (Intel Xeon), summing to 42 s.", "Together these used 34 vCPU-minutes."]}}